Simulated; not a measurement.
{"formula": "RhBiSb", "space_group": "P2_1/c", "property": "Bader charges", "method": {"name": "r²SCAN, with Bader's analysis of the density", "program": "our DFT code", "known_error": "In our tests on over 100 crystals, our DFT code's and VASP's mean charges of an element differed by 0.01 e in the median, and by about 0.3 e at most, in perchlorates, where our DFT code's match a calculation with all the electrons."}, "notes": ["A Bader charge is not an oxidation state: in a salt it's usually smaller, and in an alloy it also counts how the atoms share the space.", "Our own script averages the atoms' charges, and gives any maximum of the density on a bond between two like atoms of a non-metal or metalloid to those atoms.", "Electrons between the atoms, as in an electride, count as an atom's unless the density has a maximum there.", "The values leave out spin–orbit coupling."], "values": {"mean_charges_e": {"Rh": -0.56, "Bi": 0.3, "Sb": 0.26}, "mean_basin_volumes_Å3": {"Rh": 19.4, "Bi": 26.5, "Sb": 24.6}}, "structure": {"cell": {"a": 6.809, "b": 6.727, "c": 6.867, "beta": 116.28}, "sites": [["Rh", "4e", 0.2188, 0.0071, 0.2106], ["Bi", "4e", 0.3497, 0.6383, 0.1307], ["Sb", "4e", 0.1527, 0.1404, 0.831]], "relaxed_in": "r²SCAN", "starting_structure": "a calculated one, made by putting other elements into a structure from the Materials Project or the Crystallography Open Database and relaxing it with the learned potential PET-OMat"}, "ground_state": {"method": "r²SCAN", "program": "our DFT code", "energy_above_hull_meV_per_atom": 0, "magnetic_order": "none"}, "notes_on_the_results": {"notes": ["The remaining notes are on the crystal's structure and ground state.", "Spin–orbit coupling takes the ground state's density of states at the Fermi level from 0.09 to 0.07 per eV per atom."]}, "run_times": {"this_property": ["Our DFT code, r²SCAN single point with Bader charges (12 atoms, 300 k-points): 17 s on 16 vCPUs (AMD EPYC)."]}}